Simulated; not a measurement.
{"formula": "FeF4", "space_group": "P2_1/c", "property": "relaxed structure and formation energy", "method": {"name": "r²SCAN+U+rVV10 (U = 2.5 eV on Fe)", "program": "dft", "known_error": "On oxides and halides with a U in our tests, it missed measured formation enthalpies by 0.03 eV per atom and volumes by 2% on average; but in 131 F-rich crystals, r²SCAN+rVV10, mostly without a U, made every volume smaller than the measured one, by 6% on average. Its competing phases and elements may have used any of our builds. Put on one zero, their energies agreed within 0.13 meV per atom in nine of ten, but about one magnetic run in fifty ended in another state."}, "notes": ["The hull is built from a list of measured and predicted phases of these elements, in the same method. Most of those were relaxed by a learned potential and then loosely by DFT, which in a few left the potential's cell as it was.", "The energies of the metals with a U, and of O₂, F₂ and Cl₂, each have a shift that is fitted to measured formation enthalpies.", "In our tests on fluorides of Cr and Co, the method favoured the metal's higher valence by about 0.2 eV per metal atom, which bears on the energy above the hull.", "A label such as F1 counts that element's sites, in the structure's order.", "The formation energy is relative to Fe's fitted energy and F₂'s fitted energy.", "Its gap is called direct or indirect in the zone of the magnetic cell, which is twice as large as the crystal's primitive cell and folds its bands.", "In our tests on five chlorides and bromides, the gap in r²SCAN with a U was up to 1.5 eV too narrow. We have tested no fluoride, whose gap may be several eV too narrow.", "r²SCAN+U+rVV10 can choose the wrong magnetic order, or give one to a crystal that really has none."], "caution": "Some of these results are doubtful; see the notes after them.", "structure": {"cell": {"a": 5.21, "b": 4.844, "c": 5.301, "beta": 117.88}, "sites": [["Fe", "2a", 0, 0, 0], ["F", "4e", 0.125, 0.1912, 0.3479], ["F", "4e", 0.3374, 0.644, 0.6275]], "relaxed_in": "r²SCAN+U+rVV10 (U = 2.5 eV on Fe)", "before_relaxation": {"source": "a calculated one from the Open Quantum Materials Database", "space_group": "P2_1/c", "cell": {"a": 4.836, "b": 4.684, "c": 5.093, "beta": 118.76}, "sites": [["Fe", "2a", 0, 0, 0], ["F", "4e", 0.1372, 0.1572, 0.3732], ["F", "4e", 0.3651, 0.6509, 0.6235]]}}, "values": {"formation_energy_eV_per_atom": -2.081, "energy_above_hull_meV_per_atom": 27, "band_gap_eV": 1.76, "gap_is_direct": false, "least_direct_gap_eV": 1.86, "density_g_per_cm3": 3.7, "volume_Å3_per_atom": 11.82, "magnetic_order": "antiferromagnetic", "kind_of_order_is_decided_in_this_method": true, "net_moment_μB_per_formula_unit": 0.0, "dimensions_of_bonding": 2, "is_polar": false, "nearest_neighbours_Å": {"Fe–F": 1.71}, "neighbours": {"Fe": "6 F (2 at 1.71, 2 at 1.89 and 2 at 1.95 Å) [FeF₆ octahedron, uneven bonds]", "F1": "2 Fe at 1.89 and 1.95 Å (139° apart)", "F2": "1 Fe at 1.71 Å"}, "shortest_distances_of_other_pairs_Å": {"Fe–Fe": 3.59}, "lowest_mixture_of_other_formulas": [{"formula": "FeF3", "space_group": "R-3c", "share_of_atoms": 0.8, "formation_energy_eV_per_atom": -2.635, "structure_is_from": "the Materials Project"}, {"formula": "F2", "share_of_atoms": 0.2}], "energy_above_that_mixture_meV_per_atom": 27}, "notes_on_the_results": {"notes": ["DFT reaches this structure both by itself and after a learned potential has taken the relaxation's first steps. No distortion of lower symmetry was looked for, except any that an order of spins or orbitals brings, so the crystal may be unstable against one.", "Through its 6 F, Fe shares corners with 4 Fe (Fe–F–Fe 139°).", "The strongest bonds, judged by their lengths, form layers, and the shortest contact between those is F–F at 2.86 Å.", "Another structure of this formula, one built by analogy with a form of MnF₄, in space group I4_1/a, lies 4 meV per atom above the crystal, which counts as a tie, and has nearly the same volume.", "Occupations of the d shells' natural orbitals, out of 1 for each spin, with U = 2.5 eV on Fe: Fe, majority 0.99 × 4, 0.60 and minority 0.35, 0.23, 0.20, 0.19, 0.10.", "The electrons with a U may settle in several states, and this is the lowest that a search found in this cell."]}, "run_times": {"relaxation_and_ground_state": ["The learned potential PET-OMat, first guess at the structure, which DFT may not use (10 atoms): 8 s on 4 vCPUs (AMD EPYC).", "r²SCAN+U+rVV10 single point, 12 runs: from 8 s (10 atoms, 96 k-points, light settings) to 13 s (20 atoms, 24 k-points, spin-polarised, light settings) on 4 vCPUs (AMD EPYC), summing to 2.4 min.", "r²SCAN+U+rVV10 single point, 15 runs (spin-polarised, light settings): from 7 s (10 atoms, 96 k-points) to 15 s (20 atoms, 144 k-points) on 16 vCPUs (AMD EPYC), summing to 2.3 min.", "r²SCAN+U+rVV10 search for the lowest filling of the orbitals, 3 runs (spin-polarised, light settings): from 15 s (20 atoms, 12 k-points) to 25 s (10 atoms, 3×3×3 k-mesh) on 4 vCPUs (AMD EPYC), summing to 60 s.", "r²SCAN+U+rVV10 relaxation, 8 runs (spin-polarised): from 7 s (10 atoms, 96 k-points, 2 steps) to 31 s (10 atoms, 120 k-points, 15 steps) on 16 vCPUs (AMD EPYC), summing to 2.0 min.", "r²SCAN+U+rVV10 single point with band energies, 2 runs (20 atoms, 168 k-points, spin-polarised): 13 s (bands at 21 k-points) and 23 s (bands at 91 k-points) on 16 vCPUs (AMD EPYC).", "Together these used 93 vCPU-minutes."]}}